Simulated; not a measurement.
{"formula": "La2PtSe", "space_group": "P6_3/mmc", "property": "electric field gradients and quadrupole couplings", "method": {"name": "r²SCAN+rVV10", "program": "dft", "known_error": "In our tests on 74 crystals, 83 quadrupole couplings of various elements lay typically 10% from the measured ones, and within 25% four times in five, though small ones can be far off."}, "notes": ["The gradients are for atoms at rest. Vzz is the tensor's principal value of largest size. A coupling is the size of eQVzz/h, for the isotope's tabulated quadrupole moment Q (Stone, IAEA, INDC(NDS)-0833, 2021).", "Spin–orbit coupling is left out, which can move the gradients at and beside Pt. In our tests it moved some heavy elements' by next to nothing, and Bi's in Bi₂Se₃ by over half."], "caution": "Some of these results are doubtful; see the notes after them.", "structure": {"cell": {"a": 4.161, "c": 15.168}, "sites": [["La", "4f", "1/3", "2/3", 0.613], ["Pt", "2a", 0, 0, 0], ["Se", "2c", "1/3", "2/3", 0.25]], "relaxed_in": "r²SCAN+rVV10", "starting_structure": "a calculated one from the Alexandria database"}, "values": {"sites": {"La": {"Vzz_1e21_V_per_m2": -8.67, "asymmetry": 0.0, "Vzz_axis": "along c", "isotope": "139La", "quadrupole_coupling_size_MHz": 43.2, "highest_NQR_line_MHz": 9.26}, "Pt": {"Vzz_1e21_V_per_m2": null}, "Se": {"Vzz_1e21_V_per_m2": 1.77, "asymmetry": 0.0}}}, "ground_state": {"method": "r²SCAN+rVV10", "program": "dft", "energy_above_hull_meV_per_atom": 92, "magnetic_order": "none"}, "notes_on_the_results": {"notes": ["In 10²¹ V/m², Vzz comes out as −7.97 (asymmetry 0.00) at Pt. That isn't given as a value, since it's what is left of large parts that cancel, on which our codes have disagreed.", "At Se, a coarser mesh of k-points may change the gradient by up to a quarter, or by 0.04 × 10²¹ V/m² where it is small."]}, "run_times": {"this_property": ["r²SCAN+rVV10 single point with electric field gradients, 2 runs (8 atoms): 14 s (1,125 k-points) and 19 s (2,400 k-points) on 16 vCPUs (Intel Xeon)."]}}